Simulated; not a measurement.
{"formula": "CaLaCrTaO6", "space_group": "Pc", "property": "orbital make-up of the electronic states", "method": {"name": "r²SCAN+U (U = 1 eV on Cr), with Löwdin's projections of the states", "program": "our DFT code", "known_error": "In our tests on eleven compounds of Cr to Ni, VASP's U, which acts on other orbitals than our DFT code's, gave the d states 1 to 9 points more of the valence edge, in one made the lowest empty state another band's, and moved the d states' centre up by up to 0.4 eV and the anion's p down by up to 0.6 in the five where those were compared, while another choice of orbitals often changes a share by 10 to 60% of itself."}, "notes": ["Our DFT code projects the states on free atoms' orbitals, made orthogonal by Löwdin's method, and our own script averages over energy, so counts and shares are approximate.", "A shell's centre is the mean energy of the middle 80% of its filled states, over all its element's atoms, and its marks are the means around their 10% and 90% points. Its count includes its share of the bonds, so a formally empty shell has one too.", "What a shell has below the lowest energy that is counted, as in the 2s bands of N, O and F, is left out, so its count can be short.", "Energies are from the valence-band top, and states are counted down to −12 eV. A shell may have gaps between its marks, so its centre is a mean and needn't be a level. Weight in a distant band can pull a mark far out, and the centre too.", "The U lowers the filled states of the shell that it acts on and raises the empty ones, so these figures depend on its size.", "The shares of the highest filled and the lowest empty state are means over any states that are degenerate with them. Those within 0.3 eV can differ, since a flatter band nearby can outweigh that state.", "The rest of the states lies in shells that aren't named, such as most elements' outer s, or in no orbital, as between the atoms. Most metals' empty p shells aren't projected on, so their neighbours' counts and shares take in part of that weight.", "The empty d shell of Ca is projected on for the shares, and not for the counts.", "The d shells of Ca and La are wide enough to take in part of the neighbours' states, so their weight in the filled states can be too high.", "The f shell of La is empty in the free atom, so its count is mixed in from other states, and its weight in the filled states depends much on the projection.", "r²SCAN puts the empty f levels of La too low, so their share of the lowest empty states can be too high.", "These states are calculated without spin–orbit coupling, which would split Ta 5d.", "The remaining notes are on the crystal's structure and ground state.", "In our tests on oxides, the gap in r²SCAN with a U missed measured ones by 0.5 eV on average, and was about as often too wide as too narrow.", "r²SCAN+U can choose the wrong magnetic order, or give one to a crystal that really has none."], "caution": "The crystal's structure or ground state is in some doubt; see the notes after the results.", "structure": {"cell": {"a": 5.443, "b": 5.569, "c": 10.038, "beta": 122.27}, "sites": [["Ca", "2a", 0, 0.2034, 0], ["La", "2a", 0.4506, 0.2894, 0.4918], ["Cr", "2a", 0.2186, 0.2522, 0.7452], ["Ta", "2a", 0.7205, 0.2472, 0.2443], ["O", "2a", 0.0519, 0.0328, 0.2951], ["O", "2a", 0.3879, 0.458, 0.1977], ["O", "2a", 0.4461, 0.0306, 0.683], ["O", "2a", 0.6153, 0.2868, 0.026], ["O", "2a", 0.8431, 0.2063, 0.468], ["O", "2a", 0.9922, 0.4697, 0.8105]], "relaxed_in": "r²SCAN+U (U = 1 eV on Cr)", "starting_structure": "a calculated one from the Materials Project"}, "values": {"filled_shells": {"La 5d": {"electrons_per_atom": 1.2, "centre_eV": -5.34, "lower_mark_eV": -6.8, "upper_mark_eV": -3.6}, "La 4f": {"electrons_per_atom": 0.2, "centre_eV": -4.32, "lower_mark_eV": -6.2, "upper_mark_eV": -2.6}, "Cr 3d": {"electrons_per_atom": 4.4, "centre_eV": -2.0, "lower_mark_eV": -5.7, "upper_mark_eV": -0.2}, "Ta 5d": {"electrons_per_atom": 2.4, "centre_eV": -6.24, "lower_mark_eV": -7.0, "upper_mark_eV": -4.4}, "O 2p": {"electrons_per_atom": 5.0, "centre_eV": -4.82, "lower_mark_eV": -6.7, "upper_mark_eV": -3.4}}, "shares_within_0.3_eV_of_the_valence_band_top_percent": {"Cr 3d": 72, "O 2p": 16, "Ta 5d": 4, "La 5d": 1, "La 4f": 1, "the rest": 7}, "shares_within_0.3_eV_of_the_conduction_band_bottom_percent": {"Ta 5d": 42, "Cr 3d": 26, "O 2p": 11, "La 4f": 8, "La 5d": 6, "Ca 3d": 2, "the rest": 5}, "shares_of_the_highest_filled_state_percent": {"Cr 3d": 71, "O 2p": 18, "Ta 5d": 2, "La 5d": 1, "La 4f": 1, "the rest": 7}, "shares_of_the_lowest_empty_state_percent": {"Cr 3d": 39, "Ta 5d": 37, "O 2p": 9, "La 5d": 4, "La 4f": 3, "Ca 3d": 2, "the rest": 6}}, "ground_state": {"method": "r²SCAN+U", "program": "our DFT code", "energy_above_hull_meV_per_atom": 70, "magnetic_order": "antiferromagnetic"}, "notes_on_the_results": {"notes": ["The remaining notes are on the crystal's structure and ground state.", "The lowest calculated mixture of competing phases rests on the fitted energy of Cr, with which that metal's compounds are usually off by 0.1 eV for each of its atoms, and seldom by over 0.3. Alloys and other metal-rich compounds of Cr are left out in r²SCAN+U, and one of them might lower the mixture.", "The electrons with a U may settle in several states, and this is the lowest that a search found in this cell."]}, "run_times": {"this_property": ["Our DFT code, r²SCAN+U single point with density of states, 2 runs (40 atoms, 48 k-points, 448-point k-mesh for the density of states, spin-polarised): 9.4 to 9.8 min each on 16 vCPUs (AMD EPYC).", "Of these, the runs added for the analysis of the shells (methods run: r²SCAN+U) used 2.6 vCPU-hours.", "Of these, the runs added for the analysis of the band edges (methods run: r²SCAN+U) used 2.5 vCPU-hours.", "A calculation may also rest on runs that weren't added for it."]}}